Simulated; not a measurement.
{"formula": "NaMn2S4", "space_group": "P2/m", "property": "magnetic ground state among collinear orders", "method": {"name": "r²SCAN", "program": "dft", "known_error": "On metals of V to Ni other than oxides and halides in our tests, it told rightly whether a magnet has a net moment or is an antiferromagnet in 82 of 96, made strong magnets' net moments 14% too large on average, and gave moments to 13 of 22 that have no magnetic order. Its competing phases and elements may have used any of our builds. Put on one zero, their energies agreed within 0.13 meV per atom in nine of ten, but about one magnetic run in fifty ended in another state."}, "notes": ["The moments are spins alone, and a site's is that within a sphere whose radius is about 0.4 of its atom's shortest bond.", "A label such as Mn1 counts that element's sites, in the structure's order.", "The polarisation is averaged over about 0.1 eV, and is negative since it favours the spin of the negative moments.", "Moments that are too large can reverse the polarisation's sign, as they do in iron.", "In our tests r²SCAN made most magnetic metals' net moments too large, a few by over half. A weak moment can be several times too large, and even a large one may not be real.", "Without a U, r²SCAN can turn an insulating sulfide or selenide with moments into a metal, as r²SCAN did GaV₄S₈ in our tests, though most such metals had no gap in HSE06 either."], "caution": "Some of these results are doubtful; see the notes after them.", "structure": {"cell": {"a": 5.877, "b": 3.498, "c": 6.809, "beta": 91.29}, "sites": [["Na", "1a", 0, 0, 0], ["Mn", "1c", 0, 0, 0.5], ["Mn", "1h", 0.5, 0.5, 0.5], ["S", "2m", 0.3338, 0, 0.6926], ["S", "2n", 0.1669, 0.5, 0.3048]], "relaxed_in": "r²SCAN", "starting_structure": "a calculated one from the Alexandria database"}, "values": {"magnetic_order": "ferrimagnetic", "kind_of_order_is_decided_in_this_method": false, "net_moment_μB_per_formula_unit": 0.03, "magnetisation_T": 0.002, "site_moments_μB": {"Mn1": 3.26, "Mn2": -3.26}, "spin_polarisation_at_fermi_level_percent": -1, "list_of_orders": [{"order": "parallel spins", "energy_meV_per_magnetic_atom": 0}, {"order": "the ground state's order (spins opposed in all of the Mn1–Mn2 pairs at 3.46 Å, none of the Mn1–Mn1 pairs at 3.46 Å and none at 6.86 Å)", "energy_meV_per_magnetic_atom": 2.0}, {"order": "spins opposed in half of the Mn1–Mn2 pairs at 3.46 Å, all of the Mn1–Mn1 pairs at 3.46 Å and all at 6.86 Å", "energy_meV_per_magnetic_atom": 2.2}]}, "ground_state": {"method": "r²SCAN", "program": "dft", "energy_above_hull_meV_per_atom": 19}, "notes_on_the_results": {"notes": ["Another order lies about as low in the rougher runs, and the net moment is small, so the kind of order isn't decided.", "By their coarse meshes of k-points, the list's energies can be several meV off.", "Another structure of this formula, one from our own calculations in space group P2_1/m, lies 11 meV per atom below the crystal.", "Its opposed Mn moments are equal, as in an antiferromagnet, and it counts as ferrimagnetic only because no symmetry relates their sites. Spins are opposed in all of the Mn1–Mn2 pairs at 3.42 Å and in none of the Mn1–Mn1 pairs at 3.50 Å.", "This is the lowest state found from 14 collinear starts. The list's distances and energies, per Mn, are from rougher runs with fewer k-points, on the structure relaxed from parallel spins. With the two compared states relaxed and with the full k-points, this state lies 10.5 meV per Mn below parallel spins. The list leaves out further states, from +2.7 up.", "This order ends lower than in the list, after a relaxation that strains the crystal by up to 3.1% and shifts atoms by up to 0.05 Å."]}}